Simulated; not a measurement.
{"formula": "ErPO4", "space_group": "I4_1/amd", "property": "the optical frequencies, with the atoms that move in each", "method": {"name": "lattice dynamics at Γ, starting from the crystal as relaxed in revPBE", "program": "our DFT code", "run_in": "revPBE", "as_run": ["Our DFT code calculated the vibrations at Γ by perturbation theory in revPBE, for the relaxed crystal."], "in_general": "The harmonic frequencies at the zone centre of the primitive cell are calculated in the ground state's own method and magnetic order, for a metal or an insulator. They leave out the longitudinal shift, anharmonicity and the rest of the zone, so they can't show that a crystal is stable. Against 15 or more crystals' measurements, r²SCAN's and HSE06's highest frequency was typically 2 or 3% off, more if soft. Our DFT code gives the force constants, or VASP the forces on displaced atoms, from which our own scripts take them. The scripts impose the crystal's symmetry and the acoustic sum rule, and find the modes.", "caveats": ["Our PAW files hold the 4f electrons of Er in the core, as those of a trivalent ion, so its 4f moments and levels are left out unless a method treats that shell by name."]}, "notes": ["Our DFT code calculated the vibrations at Γ by perturbation theory in revPBE, for the relaxed crystal."], "values": {"lowest_optical_vibration_at_Γ_in_cm⁻¹": 124, "highest_vibration_at_Γ_without_the_longitudinal_shift_in_cm⁻¹": 1002}, "structure": {"origin_choice": 2, "cell": {"a": 6.984, "c": 6.036}, "sites": [["Er", "4a", 0, 0.75, 0.125], ["P", "4b", 0, 0.25, 0.375], ["O", "16h", 0, 0.0759, 0.2127]], "relaxed_in": "revPBE", "starting_structure": "a measured one from the Crystallography Open Database"}, "notes_on_the_results": {"notes": ["Optical vibrations at Γ in cm⁻¹, each with the element that has the largest share of its kinetic energy: 124 (×2, 88% Er), 128 (100% O), 129 (95% Er), 174 (×2, 47% O), 180 (×2, 79% O), 226 (100% O), 245 (55% O), 266 (×2, 76% O), 291 (68% O), 311 (100% O), 317 (×2, 98% O), 396 (100% O), 463 (100% O), 489 (×2, 74% O), 530 (100% O), 546 (×2, 80% O), 598 (67% O), 620 (71% O), 924 (100% O), 931 (×2, 57% O), 939 (100% O), 963 (×2, 58% O), 1001 (54% O), 1002 (59% O). In a polar crystal these are the transverse frequencies.", "Each element's frequency in cm⁻¹, if one of its atoms moved in every primitive cell, all in step, with the other atoms held, as a root mean square over sites and directions: Er 137, P 699 and O 562. The root mean square of all the frequencies at Γ, with the three acoustic ones as zero, is 543 cm⁻¹."]}, "run_times": {"this_calculation": ["Our DFT code, revPBE DFPT Γ-point phonons with their ground state (12 atoms, 4×4×4 k-mesh): 54 s on 4 vCPUs (Intel Xeon)."]}}